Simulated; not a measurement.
{"formula": "Tl2BaMo2O8", "space_group": "R-3m", "property": "electronic permittivity and Born charges", "method": {"name": "HSE06 perturbation theory, with the ions held, on the structure from r²SCAN", "program": "dft", "known_error": "In our tests of HSE06 on 19 crystals without moments, the electronic permittivity was typically 2% from the measured one, and at worst 35% too low."}, "notes": ["The indices and the reflectance, at normal incidence, hold well below the gap and above the vibrations, and the polarisability is by Clausius and Mossotti's relation. A single permittivity is a mean over directions, and the single index and the reflectance follow from the mean electronic permittivity. The principal indices are listed lowest first, and the birefringence is their spread.", "Tensors have x along a and y in the plane of a and b, and a Born tensor is that of the atom at its site's listed position, with a row for each direction of the field. An element's sites are numbered in the structure's order.", "The values leave out spin–orbit coupling.", "The remaining notes are on the crystal's structure and ground state.", "In a wide-gap oxide of Ti, V, Nb, Ta, Mo or W, the gap in r²SCAN is typically 0 to 15% below the measured edge of absorption, by our tests."], "caution": "Some of these results are doubtful; see the notes after them.", "values": {"electronic_permittivity": 3.71, "refractive_index": 1.93, "principal_refractive_indices": [1.921, 1.929, 1.929], "birefringence": 0.007, "reflectance_below_the_gap": 0.1, "electronic_polarisability_Å3_per_formula_unit": 26.5, "electronic_permittivity_tensor": [[3.72, 0, 0], [0, 3.72, 0], [0, 0, 3.69]], "born_charges_e": [{"site": "Tl", "mean": 2.01, "tensor": [[1.78, 0, 0], [0, 1.78, 0], [0, 0, 2.49]]}, {"site": "Ba", "mean": 2.87, "tensor": [[2.96, 0, 0], [0, 2.96, 0], [0, 0, 2.69]]}, {"site": "Mo", "mean": 3.95, "tensor": [[4.03, 0, 0], [0, 4.03, 0], [0, 0, 3.78]]}, {"site": "O1", "mean": -1.68, "tensor": [[-0.82, 0, 0], [0, -0.82, 0], [0, 0, -3.41]]}, {"site": "O2", "mean": -1.91, "tensor": [[-2.71, 0.96, 0.59], [0.96, -1.61, -0.34], [0.65, -0.38, -1.4]]}]}, "structure": {"cell": {"a": 6.061, "c": 22.039}, "sites": [["Tl", "6c", 0, 0, 0.1944], ["Ba", "3a", 0, 0, 0], ["Mo", "6c", 0, 0, 0.4018], ["O", "6c", 0, 0, 0.322], ["O", "18h", 0.1602, 0.8398, 0.5727]], "relaxed_in": "r²SCAN", "starting_structure": "a calculated one from the Materials Cloud three-dimensional crystals database, as copied in the data set Massive Atomic Diversity"}, "ground_state": {"method": "r²SCAN", "program": "dft", "energy_above_hull_meV_per_atom": 12, "magnetic_order": "none"}, "notes_on_the_results": {"notes": ["The structure's stability wasn't tested in HSE06. In r²SCAN a vibration at Γ is imaginary, at 43i cm⁻¹."]}, "run_times": {"this_property": ["HSE06 single point (13 atoms, 16 k-points): 9 s on 16 vCPUs (AMD EPYC).", "HSE06 DFPT permittivity and Born charges with their ground state (13 atoms, 16 k-points, further k-points of its own for the field's response): 42 s on 16 vCPUs (AMD EPYC).", "Together these used 14 vCPU-minutes."]}}